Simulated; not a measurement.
{"formula": "MgSiN2", "space_group": "Pna2_1", "property": "point defect", "of": {"defect": "P on Si's site"}, "method": {"name": "r²SCAN supercell at one k-point, searched from several starting structures in PBEsol, corrected for its size, and set against HSE06's band edges", "program": "VASP 6.6.1, with our DFT code for the band edges and the permittivity, and pydefect 0.10.1 for the correction", "known_error": "Twenty donors' levels were 0.15 eV from measured ones on average, but the seven deeper than 0.1 eV were 0.4 off and the worst 1.4; formation energies were 0.5 eV off for Schottky and Frenkel pairs, nearly all in halides, and a like calculation of neutral oxygen vacancies was 0.8 eV off."}, "notes": ["Charges from +1 to −1 were calculated, in a supercell of 64 atoms whose images lie 9.7 Å apart. There, at one mean-value k-point, away from Γ, VASP relaxed ten defect structures with PBEsol, and then, with r²SCAN, the best at each charge that the defect held. A relaxation stops, often at its first step in the second functional, once it is predicted to gain under 4 meV more in the first or 8 meV in the second, and that gain is counted. One that runs out of steps may have up to 50 meV left. The size correction (after Kumagai and Oba) uses a static permittivity of 7.5 to 9.3 by axis.", "The remaining notes are on the crystal's structure and ground state.", "The gap in r²SCAN is typically 20 to 30% too narrow, by our tests."], "caution": "Some of these results are doubtful; see the notes after them.", "values": {"host_band_gap_eV": 5.53, "stable_charges": null, "transition_levels": [{"charges": "+1/0", "above_valence_band_eV": null, "below_conduction_band_eV": null}, {"charges": "0/-1", "above_valence_band_eV": null, "below_conduction_band_eV": null}], "formation_energy_with_fermi_level_at_valence_band_top_eV": {"+1": -2.63, "0": null, "-1": 7.34}, "formation_energy_with_fermi_level_in_mid_gap_eV": 0.14, "growth_for_these_energies": {"favours_the_defect": "most", "chemical_potentials_from_elements_at_0_K_eV": {"P": -0.05, "Si": -1.61}, "in_equilibrium_with": ["solid Si₃N₄ from the Materials Project", "solid MgP₄ from the Materials Project", "solid Mg₂PN₃ from the Materials Project"]}, "unpaired_electrons": {"+1": 0, "0": 1, "-1": 0}}, "structure": {"cell": {"a": 5.271, "b": 6.454, "c": 4.985}, "sites": [["Mg", "4a", 0.0846, 0.1228, 0], ["Si", "4a", 0.0701, 0.6255, 0.0124], ["N", "4a", 0.0484, 0.5953, 0.3594], ["N", "4a", 0.1094, 0.1557, 0.423]], "relaxed_in": "r²SCAN", "starting_structure": "a calculated one from the Materials Project"}, "ground_state": {"method": "r²SCAN", "program": "our DFT code", "energy_above_hull_meV_per_atom": 0, "magnetic_order": "none"}, "notes_on_the_results": {"notes": ["Aligned by the mean electrostatic potential, HSE06's valence-band top lies 0.67 eV below r²SCAN's, and its conduction-band bottom 0.09 eV above r²SCAN's, whose gap is 4.78 eV with the supercell's settings. Unless it is said below, a deep level stays put while those edges move, so its depth changes by that edge's shift.", "The charges' crossing (+1/−1) lies 4.98 eV above the valence-band top.", "At a charge of +1, it has 4 N at 1.67 Å, where Si had 4 N at 1.73 to 1.76 Å. At a charge of −1, it has 3 N at 1.69 Å, where Si had 4 N at 1.73 to 1.76 Å, and lies 0.9 Å off the site. At a charge of 0 the defect has the localised electron. 28% of its orbital is on one P, with 47% in all on three N nearby. The P's 4 bonds to N, of 1.67 Å, lengthen by between 0.05 and 0.11 Å. The P moves 0.23 Å relative to those neighbours.", "The following capture's numbers are only for information, and aren't settled, since the energy of one of its two charges isn't. At a charge of 0 the defect can capture a hole from the valence-band top, which frees 4.89 eV. The atoms then move, by 2.4 amu^½ Å in mass-weighted distance, and give 2.16 eV to phonons, so the emission peaks at 2.74 eV. Of that relaxation, 0.28 eV is the correction for the cell's size, mostly for the ions' polarisation beyond it. The motion and its forces are only those within the cell. By the forces that set off that motion, the phonons' mean energy is 76 meV, and so the Huang–Rhys factor is 28. That makes the band 0.95 eV wide at half its height in the cold, and 1.01 eV at 300 K. The two states' parabolas cross 0.87 eV up, which is the classical barrier to capture without light. Any error in HSE06's gap passes into these energies.", "At a charge of 0 the electron is loosely trapped. In our tests such ones came out up to 1.1 eV deeper than in HSE06, so that charge's energy and levels aren't settled.", "These numbers aren't settled, and are only for information. The charges that came out stable are +1, 0 and −1. With the Fermi level at the valence-band top, the formation energy came out at 2.26 eV at a charge of 0. A localised carrier's energy is from an orbital of the distorted cell without it, and moves with its band edge from r²SCAN to HSE06. Counted from the valence-band top, the runs put the level (+1/0) at 4.89 eV and the level (0/−1) at 5.08 eV.", "N₂ is taken as no richer than at 1000 K and 1 bar, and all else is at 0 K. With the Fermi level less than 2.63 eV above the valence-band top its energy is below zero, so it would form until it had pushed the Fermi level back.", "Only the nearest neighbours are listed, so longer bonds may be left out. HSE06 often makes so wide a gap too narrow, by a few tenths of an eV or, in the widest, by over 2 eV, so levels may lie further from one edge or both than is given, and one just inside the true gap may be missed. The edges' error also passes into the formation energies of charged states, and of those with a shallow or localised carrier.", "The remaining notes are on the crystal's structure and ground state.", "Learned potentials relaxed some other structures of this formula and put them higher, and DFT didn't calculate them, so one may still be lower."]}, "run_times": {"this_property": ["Our DFT code, r²SCAN single point (16 atoms, 72 k-points): 8 s on 4 vCPUs (Intel Xeon).", "Our DFT code, HSE06 single point with band energies (16 atoms, 36 k-points, bands at 1 k-point): 19 s on 16 vCPUs (AMD EPYC).", "Our DFT code, r²SCAN single point with band energies (16 atoms, 108 k-points, bands at 4 k-points): 9 s on 4 vCPUs (AMD EPYC).", "Our DFT code, r²SCAN DFPT Γ-point phonons, permittivity and Born charges with their ground state (16 atoms, 72 k-points, 288-point k-mesh for the field's response in a reduced basis): 4.5 min on 16 vCPUs (AMD EPYC).", "pydefect, finite-size charge corrections, 14 runs: 1 to 3 s each on 4 vCPUs, summing to 29 s.", "Its runs, timed or not, include those on the perfect crystal, and any on an element, but not those behind its hull of competing phases."]}}